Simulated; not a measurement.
{"formula": "MgCN2", "space_group": "P6_3/mmc", "property": "point defect", "of": {"defect": "S on N's site"}, "method": {"name": "HSE06 supercell at one k-point, with the atoms held where r²SCAN left them after a search in PBEsol, and corrected for its size", "program": "VASP 6.6.1, with our DFT code for the band gap and the permittivities, and pydefect 0.10.1 for the correction"}, "notes": ["Charges from +1 to −3 were calculated, in a supercell of 72 atoms whose images lie 9.8 Å apart. There, at one mean-value k-point, away from Γ, VASP relaxed 18 defect structures with PBEsol, and then, with r²SCAN, the best at each charge that the defect held. A relaxation stops, often at its first step in the second functional, once it is predicted to gain under 4 meV more in the first or 8 meV in the second, and that gain is counted. One that runs out of steps may have up to 50 meV left. The size correction (after Kumagai and Oba) uses a static permittivity of 6.0 to 12.1 by axis.", "Only the nearest neighbours are listed, so longer bonds may be left out.", "The remaining notes are on the crystal's structure and ground state.", "The gap in r²SCAN is typically 20 to 30% too narrow, by our tests."], "caution": "Some of these results are doubtful; see the notes after them.", "structure": {"cell": {"a": 3.263, "c": 9.421}, "sites": [["Mg", "2a", 0, 0, 0], ["C", "2c", "1/3", "2/3", 0.25], ["N", "4f", "1/3", "2/3", 0.1202]], "relaxed_in": "r²SCAN", "starting_structure": "a calculated one from the Alexandria database"}, "values": {"host_band_gap_eV": 4.97, "stable_charges": [1, 0, -1, -2, -3], "transition_levels": [{"charges": "+1/0", "above_valence_band_eV": 2.77, "below_conduction_band_eV": 2.2}, {"charges": "0/-1", "above_valence_band_eV": 2.88, "below_conduction_band_eV": 2.09}, {"charges": "-1/-2", "above_valence_band_eV": 4.26, "below_conduction_band_eV": 0.71}, {"charges": "-2/-3", "above_valence_band_eV": 4.79, "below_conduction_band_eV": 0.18}]}, "ground_state": {"method": "r²SCAN", "program": "our DFT code", "energy_above_hull_meV_per_atom": 0, "magnetic_order": "none"}, "notes_on_the_results": {"notes": ["VASP then ran HSE06 on five of the defect's structures and on the perfect cell, with the atoms held. Those are the states that were stable in r²SCAN or might become so, and the hybrid hasn't tested any other charge. The valence-band top is the perfect cell's highest level, moved by r²SCAN's step from its k-point to the true top, and the gap of 5.0 eV is HSE06's by our DFT code.", "As the Fermi level rises through the gap, the defect's charge goes from +1 to 0, then −1, then −2, then −3. (+1/0) lies 2.77 eV above the valence-band top and 2.20 eV below the conduction-band bottom. (0/−1) lies 2.88 eV above the valence-band top and 2.09 eV below the conduction-band bottom. (−1/−2) lies 4.26 eV above the valence-band top and 0.71 eV below the conduction-band bottom. (−2/−3) lies 4.79 eV above the valence-band top and 0.18 eV below the conduction-band bottom.", "Counting from the valence-band top, the study from r²SCAN's energies, in the same gap, has (+1/0) at 2.70 eV; (0/−1) at 2.99 eV; (−1/−2) at 4.25 eV; (−2/−3) at 4.92 eV.", "At a charge of +1, it has 1 C at 1.57 Å, where N had 1 C at 1.22 Å. At a charge of 0, with one unpaired electron and 70% of the atoms' spin on one C and one N, it has 1 C at 1.69 Å and 3 Mg at 2.42 Å, where N had 1 C at 1.22 Å and 3 Mg at 2.20 Å. At a charge of −1, it has 1 C at 1.79 Å and 3 Mg at 2.41 to 2.47 Å, where N had 1 C at 1.22 Å and 3 Mg at 2.20 Å, and lies 0.3 Å off the site, and one C atom has moved 1.0 Å away from the defect's site. At a charge of −2, with one unpaired electron and 61% of the atoms' spin on one C and one N, it has 1 C at 1.80 Å and 3 Mg at 2.39 to 2.44 Å, where N had 1 C at 1.22 Å and 3 Mg at 2.20 Å, and lies 0.3 Å off the site, and one C atom has moved 1.1 Å away from the defect's site. At a charge of −3, it has 1 C at 1.94 Å and 3 Mg at 2.39 to 2.45 Å, where N had 1 C at 1.22 Å and 3 Mg at 2.20 Å, and one C atom has moved 1.3 Å off its site.", "At a charge of +1, HSE06 leaves a force of 1.0 eV/Å, net of any in the perfect cell, on an atom, so that state might gain up to some tenths of an eV by relaxing.", "That near the conduction-band bottom, and at so high a charge, (−2/−3) may not lie in the gap at all, given the error of the correction for the cell's size.", "The charge 0 is stable by only 0.05 eV, which is within this method's error, so it may not be stable at all. In the study in r²SCAN, the last electron at a charge of −2 and −3 is bound hardly more deeply, if at all, than one that traps itself in the perfect crystal, which gains 0.70 eV with its self-interaction avoided. So it may belong or pass to the host, and those charges may not be stable. HSE06 often makes so wide a gap too narrow, by a few tenths of an eV or, in the widest, by over 2 eV, so levels may lie further from one edge or both than is given, and one just inside the true gap may be missed.", "Another form of this crystal is 1 meV per atom lower, so this one may be unstable to a distortion that this supercell can't hold."], "on_the_method": {"known_error": "Twenty donors' levels were 0.13 eV from measured ones on average, but the eight deeper than 0.1 eV were 0.3 off and the worst 1.2."}}, "run_times": {"this_property": ["Our DFT code, r²SCAN single point (8 atoms, 147 k-points): 5 s on 4 vCPUs (AMD EPYC).", "Our DFT code, HSE06 single point (8 atoms, 72 k-points): 5 s on 16 vCPUs (Intel Xeon).", "Our DFT code, r²SCAN single point with band energies (8 atoms, 243 k-points, bands at 4 k-points): 3 s on 4 vCPUs (AMD EPYC).", "Our DFT code, r²SCAN DFPT Γ-point phonons, permittivity and Born charges with their ground state (8 atoms, 147 k-points, further k-points of its own for the field's response): 25 s on 4 vCPUs (AMD EPYC).", "pydefect, finite-size charge corrections, 25 runs: 2 to 3 s each on 4 vCPUs (AMD EPYC), summing to 60 s.", "Its runs, timed or not, include those on the perfect crystal, and the semilocal search for the defect's structures."]}}